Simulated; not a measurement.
{"formula": "AgIrS2", "space_group": "P2_1/m", "property": "refractive index and optical absorption", "method": {"name": "r²SCAN by independent particles, moved to HSE06's gap, without excitons, local fields, phonons or spin–orbit coupling", "program": "dft", "known_error": "In our tests on 54 crystals with direct gaps over 1.2 eV, it missed the refractive index measured below the gap by 3% on average, while Abbe numbers were about a quarter too high, and absorption near the edge was often only half the measured."}, "notes": ["The onsets share the error of HSE06's gap. In our tests on nine compounds of Pd, Pt or Ir without moments, none an oxide, fluoride or chloride, HSE06 missed the measured gap by 0.3 eV on average, either way.", "Coordinates of k are in the reciprocal axes of the conventional cell.", "The remaining notes are on the crystal's structure and ground state.", "r²SCAN puts Cu's and Ag's filled d levels too high, so such a compound's gap is typically 0.6 to 1.1 eV too narrow, and can close."], "caution": "Some of these results are doubtful; see the notes after them.", "values": {"refractive_index_at_long_wavelengths": 3.11, "electronic_permittivity": 9.67, "refractive_index_at_589_nm": 3.87, "refractive_index_at_589_nm_by_polarisation": {"along b": 3.66, "along a": 3.71, "perpendicular to the ab plane": 4.23}, "birefringence_at_long_wavelengths": 0.033, "birefringence_at_589_nm": 0.571, "abbe_number": null, "onset_of_direct_absorption_at_1_per_μm_eV": 2.1, "onset_above_band_gap_eV": 0.3, "onset_of_direct_absorption_at_10_per_μm_eV": 2.33, "direct_absorption_at_589_nm_per_μm": 1.3, "efficiency_of_an_ideal_solar_cell_0.5_μm_thick_by_direct_absorption_percent": 17.0}, "structure": {"cell": {"a": 6.188, "b": 3.571, "c": 7.393, "beta": 106.18}, "sites": [["Ag", "2e", 0.2234, 0.25, 0.0012], ["Ir", "2e", 0.7499, 0.25, 0.4969], ["S", "2e", 0.1352, 0.25, 0.6661], ["S", "2e", 0.3588, 0.25, 0.3362]], "relaxed_in": "r²SCAN", "starting_structure": "a calculated one from the Alexandria database"}, "ground_state": {"method": "r²SCAN", "program": "dft", "energy_above_hull_meV_per_atom": 0, "magnetic_order": "none"}, "notes_on_the_results": {"notes": ["Every transition is moved up by 0.80 eV, which makes the least direct gap 2.10 eV, as in HSE06. The band gap in HSE06 is 1.81 eV, and without phonons nothing is absorbed between the two.", "The transition across r²SCAN's least direct gap, at a point near k = (0.28, 0.27, −0.42), is allowed: its Kane energy 2|p|²/m is 1.18 eV, as a mean over polarisations.", "The polarisations' onsets lie close together: their spread, from where one reaches 1 per μm to where all do, is 0.03 eV.", "Up to 9 eV, the mean ε₂, smoothed, has a peak of 12 at 4.1 eV.", "Light of 589 nm lies above the direct gap, so the index there is the real part of a complex one, which we haven't tested and which can change fast with the wavelength. The mean index rises by 0.3743 from 656 to 486 nm, for an Abbe number of 7.7, which doesn't count, since the crystal absorbs at or near those wavelengths.", "Sunlight (AM1.5G) offers 19.4 mA/cm² above the band gap of 1.81 eV, of which a film 500 nm thick on a mirror, with no reflection at its front, absorbs 12.3 by direct transitions. With only the radiative loss of a perfect absorber with that gap, a film's efficiency would be 17.0%."]}, "run_times": {"this_property": ["HSE06 single point with band energies (8 atoms, 96 k-points, bands at 10 k-points): 25 s on 16 vCPUs (AMD EPYC).", "r²SCAN single point with independent-particle optics, 2 runs (8 atoms, 100 k-points): 11 s (1 k-point for the optics, 22 empty bands) and 4.2 min (41 empty bands) on 4 vCPUs (AMD EPYC).", "Together these used 24 vCPU-minutes."]}}